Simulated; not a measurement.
{"formula": "C18H18N4O6", "space_group": "P1", "property": "refractive index and optical absorption", "method": {"name": "r²SCAN+rVV10 by independent particles, moved to HSE06's gap, without excitons, local fields, phonons or spin–orbit coupling", "program": "dft", "known_error": "In our tests on three crystals of molecules or rare-gas atoms the refractive index was 6 to 9% too high, partly because their relaxed cells are denser than the measured ones."}, "notes": ["Local fields, which are strong in a molecule or a molecular ion, would lower the index most along its bonds, and can halve the birefringence, though they hardly changed a carbonate's.", "The onsets rest on HSE06's gap, which is too narrow in such crystals, and leave out excitons, which lower a real edge and so take back much of that error, or reverse it. In our two tests, that gap lay 0.3 and 0.4 eV above the measured edge of absorption.", "Coordinates of k are in the reciprocal axes of the conventional cell."], "caution": "Some of these results are doubtful; see the notes after them.", "values": {"refractive_index_at_long_wavelengths": 1.8, "electronic_permittivity": 3.23, "refractive_index_at_589_nm": 1.88, "refractive_index_at_589_nm_by_polarisation": {"at 44° from a": 1.66, "at 29° from b": 1.87, "at 29° from c": 2.08}, "birefringence_at_long_wavelengths": 0.314, "birefringence_at_589_nm": 0.412, "abbe_number": null, "onset_of_direct_absorption_at_1_per_μm_eV": 2.97, "onset_above_band_gap_eV": 0.47, "onset_of_direct_absorption_at_10_per_μm_eV": 3.16, "direct_absorption_at_589_nm_per_μm": 0, "efficiency_of_an_ideal_solar_cell_0.5_μm_thick_by_direct_absorption_percent": 6.2}, "structure": {"cell": {"a": 4.641, "b": 5.562, "c": 16.403, "alpha": 89.93, "beta": 91.28, "gamma": 98.35}, "sites": [["C", "1a", 0, 0, 0], ["C", "1a", 0.0161, 0.9267, 0.6021], ["C", "1a", 0.0297, 0.8234, 0.303], ["C", "1a", 0.0783, 0.7577, 0.0324], ["C", "1a", 0.1709, 0.5191, 0.4282], ["C", "1a", 0.1843, 0.962, 0.7652], ["C", "1a", 0.2054, 0.7776, 0.6332], ["C", "1a", 0.198, 0.6193, 0.9632], ["C", "1a", 0.2541, 0.9025, 0.3587], ["C", "1a", 0.2901, 0.7963, 0.7151], ["C", "1a", 0.3265, 0.7515, 0.4211], ["C", "1a", 0.3422, 0.613, 0.1459], ["C", "1a", 0.6299, 0.4917, 0.2527], ["C", "1a", 0.8743, 0.5909, 0.3098], ["C", "1a", 0.8947, 0.2829, 0.7953], ["C", "1a", 0.9099, 0.0918, 0.653], ["C", "1a", 0.9458, 0.4405, 0.373], ["C", "1a", 0.9908, 0.1153, 0.7362], ["H", "1a", 0.2026, 0.1207, 0.9867], ["H", "1a", 0.2284, 0.3973, 0.4755], ["H", "1a", 0.2484, 0.9751, 0.8291], ["H", "1a", 0.2888, 0.648, 0.5943], ["H", "1a", 0.373, 0.0839, 0.3531], ["H", "1a", 0.4374, 0.6798, 0.7401], ["H", "1a", 0.4639, 0.9336, 0.0903], ["H", "1a", 0.4291, 0.4415, 0.2861], ["H", "1a", 0.5048, 0.8142, 0.4632], ["H", "1a", 0.6796, 0.3297, 0.2212], ["H", "1a", 0.6695, 0.317, 0.7956], ["H", "1a", 0.779, 0.5201, 0.9162], ["H", "1a", 0.8266, 0.2587, 0.3789], ["H", "1a", 0.8747, 0.964, 0.9431], ["H", "1a", 0.8798, 0.6505, 0.0545], ["H", "1a", 0.9571, 0.2204, 0.0906], ["H", "1a", 0.9517, 0.9188, 0.5382], ["H", "1a", 0.9779, 0.9421, 0.254], ["O", "1a", 0.1911, 0.4127, 0.1483], ["O", "1a", 0.4597, 0.6119, 0.9579], ["O", "1a", 0.5814, 0.6724, 0.1933], ["O", "1a", 0.611, 0.388, 0.6593], ["O", "1a", 0.6656, 0.228, 0.5418], ["O", "1a", 0.8281, 0.1116, 0.0541], ["N", "1a", 0.0874, 0.3758, 0.8481], ["N", "1a", 0.2905, 0.8003, 0.0981], ["N", "1a", 0.7162, 0.2458, 0.6154], ["N", "1a", 0.9967, 0.512, 0.9081]], "relaxed_in": "r²SCAN+rVV10", "starting_structure": "a measured one from the Crystallography Open Database"}, "ground_state": {"method": "r²SCAN+rVV10", "program": "dft", "energy_above_hull_meV_per_atom": 301, "magnetic_order": "none"}, "notes_on_the_results": {"notes": ["Every transition is moved up by 0.76 eV, which makes the least direct gap 2.50 eV, as in HSE06. That is also its band gap.", "The transition across r²SCAN+rVV10's least direct gap, at the zone-boundary point k = (0.5, −0.5, 0), is weak: its Kane energy 2|p|²/m is 0.03 eV, as a mean over polarisations. The first transition at that point whose mean Kane energy is 1 eV or more lies 2.68 eV higher.", "Direct absorption that is under 1 per μm, but can still matter in a thick piece, begins at the least direct gap of 2.50 eV.", "Some polarisation reaches 1 per μm at 2.51 eV, but from 2.65 to 2.94 eV none does, and only at 3.16 eV do they all. The first polarisation lies at 25° from c and the last at 19° from b, 80° apart. In between, the strongest absorption falls back to 0.56 per μm, at 2.88 eV.", "Up to 9 eV, the mean ε₂, smoothed by 0.1 eV, has 5 peaks, of which the lowest in energy and the most prominent are 2.1 at 3.3 eV, 2.7 at 4.6 eV, 3.4 at 5.9 eV and 1.2 at 8.6 eV.", "The mean index rises by 0.0878 from 656 to 486 nm, for an Abbe number of 10.0, which doesn't count, since the crystal absorbs at or near those wavelengths.", "Sunlight (AM1.5G) offers 6.2 mA/cm² above the band gap of 2.50 eV, of which a film 500 nm thick on a mirror, with no reflection at its front, absorbs 3.1. With only the radiative loss of a perfect absorber with that gap, a film's efficiency would be 6.2%.", "A weaker band lies below the main absorption, and the onset at 1 per μm may be either's.", "The remaining notes are on the crystal's structure and ground state.", "In our tests on crystals of molecules, so narrow a gap in r²SCAN+rVV10 was typically 25 to 40% narrower than HSE06's, which may itself be too narrow."]}, "run_times": {"this_property": ["HSE06 single point with band energies (46 atoms, 24 k-points, bands at 6 k-points): 62 s on 16 vCPUs (AMD EPYC).", "r²SCAN+rVV10 single point with independent-particle optics (46 atoms, 40 k-points, 20-point k-mesh for the optics, 179 bands, k·p interpolation between the k-points): 33 s on 16 vCPUs (AMD EPYC).", "r²SCAN+rVV10 single point with independent-particle optics (46 atoms, 40 k-points, 1 k-point for the optics, 59 empty bands): 36 s on 16 vCPUs (AMD EPYC).", "Together these used 35 vCPU-minutes."]}}